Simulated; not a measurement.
{"formula": "La3ScAu2", "space_group": "Ibam", "property": "relaxed structure and formation energy", "method": {"name": "r²SCAN", "program": "our DFT code", "known_error": "On alloys and other crystals with few anions or none in our tests, it missed measured formation enthalpies by 0.05 eV per atom and volumes by 1.5% on average. Its competing phases and elements may have used any of our builds. Put on one zero, their energies agreed within 0.13 meV per atom in nine of ten, but about one magnetic run in fifty ended in another state."}, "notes": ["A learned potential took the relaxation's first steps, and DFT finished it. No distortion of lower symmetry was looked for, except any that an order of spins or orbitals brings, so the crystal may be unstable against one.", "The values with spin–orbit coupling rest on a further run, with no atom moved. All the others leave it out. In our tests on six compounds, our DFT code and VASP differed by 0.01 eV per atom on average in the coupling's effect on the formation energy.", "The hull is built from a list of measured and predicted phases of these elements, in the same method. Most of those were relaxed by a learned potential and then loosely by DFT, which in a few left the potential's cell as it was.", "In our tests the cohesive energies of 22 transition metals missed by 0.4 eV per atom on average, and a compound carries its elements' errors in proportion.", "The states at the Fermi level are averaged over about 0.1 eV.", "A label such as La1 counts that element's sites, in the structure's order.", "The formation energy is relative to double hcp La, hcp Sc (ferromagnetic in r²SCAN, unlike the real metal; the moments lower that metal by about 40 meV per Sc atom) and fcc Au.", "Our list of phases has no other structure of this formula, so none was compared."], "values": {"formation_energy_eV_per_atom": -0.608, "energy_above_hull_meV_per_atom": 51, "cohesive_energy_eV_per_atom": 4.39, "band_gap_eV": 0.0, "states_at_fermi_level_per_eV_per_atom": 1.02, "unenhanced_sommerfeld_coefficient_mJ_per_K2_per_mol_of_atoms": 2.4, "density_g_per_cm3": 7.97, "volume_Å3_per_atom": 29.72, "magnetic_order": "none", "formation_energy_with_spin_orbit_eV_per_atom": -0.641, "band_gap_with_spin_orbit_eV": 0.0, "states_at_fermi_level_with_spin_orbit_per_eV_per_atom": 0.99, "dimensions_of_bonding": 3, "is_polar": false, "nearest_neighbours_Å": {"Sc–Au": 2.79, "La–Au": 2.97}, "neighbours": {"La1": "4 Au at 3.07 Å, 6 La (2 at 3.47 and 4 at 3.84 Å) and 2 Sc at 3.55 Å [distorted cuboctahedron]", "La2": "4 Au (1 at 2.97, 1 at 3.28 and 2 at 3.68 Å), 2 Sc at 3.59 Å and 6 La (2 at 3.84, 2 at 3.91 and 2 at 3.94 Å)", "Sc": "4 Au at 2.79 Å, 2 Sc at 3.47 Å and 6 La (2 at 3.55 and 4 at 3.59 Å) [distorted cuboctahedron]", "Au": "2 Sc at 2.79 Å and 6 La (4 at 2.97 to 3.28 and 2 at 3.68 Å)"}, "lowest_mixture_of_other_formulas": [{"formula": "La2Au", "space_group": "Pnma", "share_of_atoms": 0.5, "formation_energy_eV_per_atom": -0.632, "structure_is_from": "the Materials Project"}, {"formula": "LaScAu", "space_group": "P4/nmm", "share_of_atoms": 0.5, "formation_energy_eV_per_atom": -0.687, "structure_is_from": "OQMD"}], "energy_above_that_mixture_meV_per_atom": 51}, "structure": {"cell": {"a": 7.107, "b": 14.444, "c": 6.949}, "sites": [["La", "4a", 0, 0, 0.25], ["La", "8j", 0.2126, 0.3093, 0], ["Sc", "4b", 0.5, 0, 0.25], ["Au", "8j", 0.217, 0.6069, 0]], "relaxed_in": "r²SCAN", "before_relaxation": {"source": "a calculated one from the Alexandria database", "space_group": "Ibam", "cell": {"a": 7.059, "b": 14.636, "c": 6.908}, "sites": [["La", "4a", 0, 0, 0.25], ["La", "8j", 0.2161, 0.311, 0], ["Sc", "4b", 0.5, 0, 0.25], ["Au", "8j", 0.2182, 0.61, 0]]}}, "notes_on_the_results": {"notes": ["No lower state came from starting with parallel or opposed spins."]}, "run_times": {"relaxation_and_ground_state": ["The learned potential PET-MAD, first guess at the structure, which DFT may not use (12 atoms): 14 s on 4 vCPUs (AMD EPYC).", "Our DFT code, r²SCAN single point, 7 runs (12 atoms): from 11 s (96 k-points, light settings) to 45 s (96 k-points, spin-polarised, light settings) on 4 vCPUs, summing to 3.8 min.", "Our DFT code, r²SCAN single point, 3 runs (12 atoms): from 17 s (245 k-points) to 53 s (96 k-points, spin-polarised, light settings) on 16 vCPUs (Intel Xeon), summing to 90 s.", "Our DFT code, r²SCAN relaxation (12 atoms, 120 k-points, 6 steps): 23 s on 16 vCPUs (Intel Xeon).", "Our DFT code, r²SCAN single point with band energies (12 atoms, 128 k-points, bands at 115 k-points): 34 s on 16 vCPUs (Intel Xeon).", "Our DFT code, r²SCAN single point with density of states (12 atoms, 48 k-points, 384-point k-mesh for the density of states): 15 s on 16 vCPUs (Intel Xeon).", "Our DFT code, r²SCAN+SOC single point with density of states (12 atoms, 48 k-points, 384-point k-mesh for the density of states): 49 s on 16 vCPUs (Intel Xeon).", "Together these used 72 vCPU-minutes."]}}